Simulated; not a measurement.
{"formula": "ZnAs2", "space_group": "P2_1/c", "property": "the gap in a hybrid made for molecules, with unscreened exchange at long range", "method": {"name": "a long-range corrected hybrid, starting from the crystal as relaxed in r²SCAN", "program": "dft", "settings": {"hybrid": "CAM-B3LYP"}, "run_in": "CAM-B3LYP", "as_run": ["The DFT code calculated the crystal as relaxed in r²SCAN, with no atom moved, in CAM-B3LYP, which has 19% exact exchange at short range and 65% at long range, with parameters fitted to molecules."], "in_general": "CAM-B3LYP (Yanai et al., 2004) and LC-ωPBE (Vydrov and Scuseria, 2006) lack a crystal's screening. Spin–orbit coupling and zero-point motion are left out. Allowing for those, in our tests CAM-B3LYP's gaps were 1 to 3 eV too wide in semiconductors and main-group oxides, and LC-ωPBE's 4 to 5, reaching 5 and 7 with partly filled d shells. CAM-B3LYP was within about 1 eV in alkali halides and alkaline-earth fluorides. The DFT code gives the levels and the moments. Our own scripts find the band edges, taking levels between the k-mesh's points from a like hybrid of shorter range."}, "notes": ["The DFT code calculated the crystal as relaxed in r²SCAN, with no atom moved, in CAM-B3LYP, which has 19% exact exchange at short range and 65% at long range, with parameters fitted to molecules."], "values": {"band_gap_by_CAM-B3LYP_in_eV": 3.29}, "structure": {"cell": {"a": 9.274, "b": 7.69, "c": 8.015, "beta": 102.48}, "sites": [["Zn", "4e", 0.0817, 0.2493, 0.3946], ["Zn", "4e", 0.3888, 0.6002, 0.2232], ["As", "4e", 0.067, 0.7442, 0.8924], ["As", "4e", 0.2377, 0.5127, 0.4329], ["As", "4e", 0.2434, 0.5082, 0.9364], ["As", "4e", 0.3852, 0.5759, 0.7194]], "relaxed_in": "r²SCAN", "starting_structure": "a measured one from the Crystallography Open Database"}, "notes_on_the_results": {"notes": ["Band gap (CAM-B3LYP): 3.29 eV, direct, at Γ. r²SCAN's own gap is 0.52 eV, and direct."]}, "run_times": {"this_calculation": ["CAM-B3LYP single point (24 atoms, 30 k-points): 2.7 min on 32 vCPUs (AMD EPYC).", "The DFT code, double-range-separated hybrid single point with band energies (24 atoms, 30 k-points, bands at 3 k-points): 3.5 min on 32 vCPUs (AMD EPYC).", "Together these used 3.3 vCPU-hours."]}}